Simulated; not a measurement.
{"formula": "Ni3TeO8", "space_group": "P2", "property": "orbital make-up of the electronic states", "method": {"name": "r²SCAN+U (U = 2.4 eV on Ni), with Löwdin's projections of the states", "program": "our DFT code", "known_error": "In our tests on eleven compounds of Cr to Ni, VASP's U, which acts on other orbitals than our DFT code's, gave the d states 1 to 9 points more of the valence edge, in one made the lowest empty state another band's, and moved the d states' centre up by up to 0.4 eV and the anion's p down by up to 0.6 in the five where those were compared, while another choice of orbitals often changes a share by 10 to 60% of itself."}, "notes": ["Our DFT code projects the states on free atoms' orbitals, made orthogonal by Löwdin's method, and our own script averages over energy, so counts and shares are approximate.", "A shell's centre is the mean energy of the middle 80% of its filled states, over all its element's atoms, and its marks are the means around their 10% and 90% points. Its count includes its share of the bonds, so a formally empty shell has one too.", "What a shell has below the lowest energy that is counted, as in the 2s bands of N, O and F, is left out, so its count can be short.", "Energies are from the Fermi level, and states are counted down to −12 eV, or −17 for Te 5s. A shell may have gaps between its marks, so its centre is a mean and needn't be a level. Weight in a distant band can pull a mark far out, and the centre too.", "The U lowers the filled states of the shell that it acts on and raises the empty ones, so these figures depend on its size.", "Densities of states are of both spins, and are converged to about 5%, except beside narrow peaks and in dips. Those at the Fermi level are averaged over about 0.1 eV, so beside a steep edge they take in its tail.", "The rest of the states lies in shells that aren't named, such as most elements' outer s, or in no orbital, as between the atoms. Most metals' empty p shells aren't projected on, so their neighbours' counts and shares take in part of that weight.", "These states are calculated without spin–orbit coupling, which would split Te 5p.", "The remaining notes are on the crystal's structure and ground state.", "r²SCAN+U can choose the wrong magnetic order, or give one to a crystal that really has none."], "caution": "The crystal's structure or ground state is in some doubt; see the notes after the results.", "structure": {"cell": {"a": 4.387, "b": 5.507, "c": 4.896, "beta": 88.59}, "sites": [["Ni", "1a", 0, 0, 0], ["Ni", "1b", 0, 0.6995, 0.5], ["Ni", "1c", 0.5, 0.4983, 0], ["Te", "1d", 0.5, 0.2052, 0.5], ["O", "2e", 0.2298, 0.7283, 0.1633], ["O", "2e", 0.2457, 0.9633, 0.6662], ["O", "2e", 0.2658, 0.2458, 0.1754], ["O", "2e", 0.2698, 0.4631, 0.6821]], "relaxed_in": "r²SCAN+U (U = 2.4 eV on Ni)", "starting_structure": "a calculated one from the Alexandria database"}, "values": {"filled_shells": {"Ni 3d": {"electrons_per_atom": 8.0, "centre_eV": -3.54, "lower_mark_eV": -5.9, "upper_mark_eV": -1.3}, "Te 5s": {"electrons_per_atom": 0.7, "centre_eV": -10.18, "lower_mark_eV": -10.5, "upper_mark_eV": -6.8}, "Te 5p": {"electrons_per_atom": 1.2, "centre_eV": -6.06, "lower_mark_eV": -7.2, "upper_mark_eV": -2.9}, "O 2p": {"electrons_per_atom": 4.9, "centre_eV": -3.38, "lower_mark_eV": -6.6, "upper_mark_eV": -0.7}}, "states_at_the_fermi_level_per_eV_per_atom": 0.03, "mean_states_per_eV_per_atom_in_ranges_from_the_fermi_level": {"−1.5 to 0 eV": 0.67, "−0.3 to 0 eV": 0.3, "0 to 0.3 eV": 0.051, "0 to 1.5 eV": 0.22}, "shares_at_the_fermi_level_percent": {"O 2p": 67, "Ni 3d": 29, "Te 5p": 1, "the rest": 3}, "states_at_the_fermi_level_per_eV_per_atom_of_its_element": {"Ni 3d": 0.035, "Te 5s": 0.0, "Te 5p": 0.002, "O 2p": 0.03}}, "ground_state": {"method": "r²SCAN+U", "program": "our DFT code", "energy_above_hull_meV_per_atom": 165, "magnetic_order": "ferromagnetic"}, "notes_on_the_results": {"notes": ["Within 1.5 eV of the Fermi level the density of states, per eV and atom and averaged over about 0.1 eV, is highest (1.00) at −0.40 eV. It stays above half of that from −0.68 to −0.23 eV. Within 1.5 eV of the Fermi level it is lowest (0.000) at the upper end of that range.", "The remaining notes are on the crystal's structure and ground state.", "The gap depends on the magnetic order: on the k-points of the final runs in r²SCAN+U, an order with opposed spins at +5.9 meV per Ni has a gap of about 0.3 eV, where the given order has none.", "A distortion to a lower symmetry strains the crystal by up to 1.5% and shifts atoms by up to 0.07 Å, which is averaged out in the structure that is given.", "The electrons with a U may settle in several states, and this is the lowest that a search found in this cell.", "The crystal comes out as a metal with its U, which suits insulators: a U favours moments, and an order of charges or orbitals that would open a gap can be missed."]}, "run_times": {"this_property": ["Our DFT code, r²SCAN+U single point with density of states (24 atoms, 224 k-points, 1,260-point k-mesh for the density of states, spin-polarised): 14 min on 16 vCPUs (AMD EPYC)."]}}